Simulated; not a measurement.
{"material": "RhTe on Ge(110)", "family": "metallic compounds on silicon and germanium", "design": {"semiconductor": "Ge", "face": "(110)", "contact": "RhTe"}, "name": "RhTe on Ge(110)", "semiconductor": "Ge", "semiconductor_face": "(110)", "contact": "RhTe", "contact_structure": "relaxed from COD 4124647", "contact_space_group": "P6_3/mmc", "spin": "none, so any magnetic order is left out", "terminating_element": null, "segregated_element": null, "method": "Periodic cells of alternating semiconductor and contact, each with two interfaces and its own orientation of the contact, which takes the strain. The learned potential PET-MAD chose each cell's endings and arrangement. Our DFT code then relaxed all but the semiconductor's middle in r²SCAN (PAW, 480 eV). A barrier joins r²SCAN's Fermi level to the bulk's HSE06 band edges through the electrostatic potential in that middle, with spin–orbit coupling in the valence edge. It and the interface energy are means of the cell's two interfaces. The interface energy is against the bulk semiconductor and the strained contact, whose strain energy is the learned potential's, at the chemical potentials given, which are in the middle of any range that is left free, and against the pure element for any added atoms. That with no reservoir has each cell at the potentials that favour it least, of those that the two crystals allow. A relaxation has settled once its forces are under 0.12 eV/Å and the next step promises under 0.03 eV, or once they are under 0.35 eV/Å and two steps have gained under 0.03 eV.", "check_against_measurements": {"summary": "This method failed its comparison with measurements on such contacts. Against published barriers of 12 compound contacts on Si and Ge, half of them sputtered nitrides and most with one reading, it was 0.30 eV off (root mean square). The difference between two contacts was 0.36 eV off, which is worse than the 0.26 eV of predicting none, and had the right sign in only 7 of 18 pairs that differ by 0.2 eV or more. Three of the nitrides, including the worst miss, had an amorphous layer at the interface, which the calculation lacks, but it fails without them too. SiGe and interface energies are unchecked. So these values are this method's, and aren't known to be a real contact's.", "properties": {}}, "known_limit": "In the comparison with measurements, six of the seven contacts on Ge whose electron barriers were calculated under 0.35 eV measure 0.49 to 0.60 eV. So a low calculated electron barrier on Ge, or a high one for holes, is probably not a real contact's.", "notes": ["every interface is clean and at 0 K; the search lets the outer 3 to 4 Å of each crystal mix, which for a reactive metal can take up most or all of the contact, as that may be only 11 Å thick", "the search is short and can miss the lowest arrangement, and the barriers have no image lowering or band bending", "the k-mesh is shifted to leave out the zone's centre, so states at a band's very edge aren't sampled; a negative barrier means that the Fermi level lies in the band, and its size is rough", "VASP supplied the band edges' small steps from the k-mesh to the true extrema, and the spin–orbit shift"], "caution": "Some of these results are doubtful; see the notes after them.", "electron_barrier_eV": 0.59, "hole_barrier_eV": 0.06, "hse06_band_gap_eV": 0.65, "interface_energy_J_per_m2": 0.13, "interface_energy_with_no_reservoir_J_per_m2": 0.56, "values_are": "means over the cells", "cells_without_a_result": 0, "barrier_standard_error_eV": 0.1, "barrier_standard_error_is": "from the 0.14 eV by which such a contact's cells usually scatter", "chemical_potentials_against_the_elements_eV": {"Ge": 0.0, "Rh": -0.34, "Te": -0.34}, "cells": [{"contact_face": "(10-10)", "contact_strains_percent": [-0.2, -0.5], "area_angstrom2": 45.6, "formula": "Ge56Rh24Te16", "electron_barrier_eV": 0.68, "hole_barrier_eV": -0.03, "interface_energy_J_per_m2": 0.04, "k_mesh": [4, 4, 1], "largest_force_eV_per_angstrom": 0.114, "relaxation_settled": true, "thickest_mixed_layer_angstrom": 1.8, "contact_atoms": 40, "contact_atoms_over_3.6_angstrom_from_the_semiconductors": 24, "structure_from_the_learned_potential": {"lattice_angstrom": [[4.013, 5.676, 0.0], [-4.013, 5.676, 0.0], [-1.527, -0.326, 44.267]], "species": ["Te", "Te", "Te", "Te", "Rh", "Rh", "Rh", "Rh", "Ge", "Ge", "Rh", "Ge", "Ge", "Rh", "Ge", "Ge", "Ge", "Ge", "Ge", "Ge", "Ge", "Ge", "Ge", "Ge", "Ge", "Ge", "Ge", "Ge", "Ge", "Ge", "Ge", "Ge", "Ge", "Ge", "Ge", "Ge", "Ge", "Ge", "Ge", "Ge", "Ge", "Ge", "Ge", "Ge", "Ge", "Ge", "Ge", "Ge", "Ge", "Ge", "Ge", "Ge", "Ge", "Ge", "Ge", "Ge", "Ge", "Ge", "Ge", "Ge", "Ge", "Ge", "Ge", "Ge", "Rh", "Rh", "Ge", "Ge", "Rh", "Rh", "Rh", "Rh", "Te", "Te", "Te", "Te", "Rh", "Rh", "Rh", "Rh", "Te", "Te", "Te", "Te", "Rh", "Rh", "Rh", "Rh", "Te", "Te", "Te", "Te", "Rh", "Rh", "Rh", "Rh"], "cartesian_positions_angstrom": [[-0.481, 1.034, -16.481], [-0.478, 6.638, -16.425], [1.546, 3.785, -15.106], [-2.539, 3.763, -15.116], [-0.559, 2.084, -14.144], [-0.479, 7.836, -14.019], [-0.531, 5.035, -13.764], [3.433, 4.936, -13.337], [-2.519, 6.532, -13.313], [1.521, 6.463, -13.187], [1.54, 8.716, -12.041], [-0.925, 8.734, -11.793], [-0.243, 3.886, -11.667], [-0.106, 1.385, -11.483], [0.531, 10.57, -10.591], [-2.069, 7.3, -10.13], [1.893, 7.242, -10.113], [-0.062, 5.692, -9.964], [0.028, 9.97, -8.129], [2.006, 2.888, -8.012], [1.982, 8.497, -7.991], [-0.037, 4.26, -7.988], [-2.007, 7.095, -6.02], [2.007, 7.095, -6.02], [-4.013, 5.676, -6.02], [0.0, 5.676, -6.02], [0.0, 9.932, -4.013], [0.0, 4.257, -4.013], [-2.007, 8.514, -4.013], [-2.007, 2.838, -4.013], [-2.007, 7.095, -2.007], [2.007, 7.095, -2.007], [-4.013, 5.676, -2.007], [0.0, 5.676, -2.007], [0.0, 9.932, 0.0], [0.0, 4.257, 0.0], [-2.007, 8.514, 0.0], [-2.007, 2.838, 0.0], [-2.007, 7.095, 2.007], [2.007, 7.095, 2.007], [-4.013, 5.676, 2.007], [0.0, 5.676, 2.007], [0.0, 9.932, 4.013], [0.0, 4.257, 4.013], [-2.007, 8.514, 4.013], [-2.007, 2.838, 4.013], [-2.007, 7.095, 6.02], [2.007, 7.095, 6.02], [-4.013, 5.676, 6.02], [0.0, 5.676, 6.02], [2.006, 2.846, 8.013], [-2.007, 2.846, 8.013], [-0.0, 9.953, 8.063], [-0.0, 4.277, 8.063], [-2.008, 7.106, 10.011], [2.006, 7.107, 10.011], [4.012, 5.66, 10.118], [-0.001, 5.66, 10.118], [2.006, 2.865, 11.982], [-2.008, 2.866, 11.982], [-0.001, 9.993, 12.26], [-0.001, 4.318, 12.26], [-2.012, 6.706, 13.638], [2.002, 6.706, 13.639], [-0.005, 11.26, 14.324], [-0.005, 5.585, 14.324], [-0.004, 9.051, 15.4], [-0.004, 3.375, 15.4], [-2.01, 7.591, 15.883], [2.003, 7.591, 15.883], [2.002, 4.704, 16.248], [-2.012, 4.704, 16.248], [-0.004, 6.24, 17.298], [-0.004, 0.565, 17.297], [2.005, 3.466, 18.568], [-2.009, 3.466, 18.568], [-0.002, 10.548, 19.755], [-0.002, 4.873, 19.756], [-0.002, 2.026, 19.659], [-0.001, 7.702, 19.659], [-2.009, 6.301, 20.869], [2.004, 6.299, 20.872], [0.0, 3.439, 22.03], [0.001, 9.117, 22.03], [2.006, 4.869, 23.22], [-2.009, 4.872, 23.218], [2.005, 7.71, 23.204], [-2.005, 7.708, 23.196], [-0.001, 0.614, 24.382], [-0.001, 6.28, 24.372], [-2.004, 3.496, 25.551], [2.01, 3.485, 25.543], [0.026, 4.884, 26.828], [-0.019, 10.557, 26.813], [0.006, 7.73, 26.606], [-0.001, 2.061, 26.63]]}, "structure_relaxed_in_r2scan": {"lattice_angstrom": [[4.013, 5.676, 0.0], [-4.013, 5.676, 0.0], [-1.592, -0.272, 44.23]], "species": ["Te", "Te", "Te", "Te", "Rh", "Rh", "Rh", "Rh", "Ge", "Ge", "Rh", "Ge", "Ge", "Rh", "Ge", "Ge", "Ge", "Ge", "Ge", "Ge", "Ge", "Ge", "Ge", "Ge", "Ge", "Ge", "Ge", "Ge", "Ge", "Ge", "Ge", "Ge", "Ge", "Ge", "Ge", "Ge", "Ge", "Ge", "Ge", "Ge", "Ge", "Ge", "Ge", "Ge", "Ge", "Ge", "Ge", "Ge", "Ge", "Ge", "Ge", "Ge", "Ge", "Ge", "Ge", "Ge", "Ge", "Ge", "Ge", "Ge", "Ge", "Ge", "Ge", "Ge", "Rh", "Rh", "Ge", "Ge", "Rh", "Rh", "Rh", "Rh", "Te", "Te", "Te", "Te", "Rh", "Rh", "Rh", "Rh", "Te", "Te", "Te", "Te", "Rh", "Rh", "Rh", "Rh", "Te", "Te", "Te", "Te", "Rh", "Rh", "Rh", "Rh"], "cartesian_positions_angstrom": [[-0.41, 0.993, -16.446], [-0.431, 6.609, -16.418], [1.574, 3.8, -15.121], [-2.478, 3.677, -15.205], [-0.533, 2.141, -14.134], [-0.438, 7.861, -14.047], [-0.62, 5.059, -13.826], [3.252, 4.944, -13.214], [-2.518, 6.515, -13.307], [1.49, 6.518, -13.181], [1.545, 8.735, -12.026], [-0.944, 8.67, -11.808], [-0.262, 3.973, -11.695], [-0.077, 1.453, -11.514], [0.532, 10.612, -10.61], [-2.045, 7.278, -10.09], [1.909, 7.282, -10.108], [-0.032, 5.693, -9.924], [0.021, 9.98, -8.129], [2.013, 2.882, -7.996], [1.977, 8.505, -7.98], [-0.034, 4.245, -7.966], [-2.007, 7.095, -6.02], [2.007, 7.095, -6.02], [-4.013, 5.676, -6.02], [0.0, 5.676, -6.02], [0.0, 9.932, -4.013], [0.0, 4.257, -4.013], [-2.007, 8.514, -4.013], [-2.007, 2.838, -4.013], [-2.007, 7.095, -2.007], [2.007, 7.095, -2.007], [-4.013, 5.676, -2.007], [0.0, 5.676, -2.007], [0.0, 9.932, 0.0], [0.0, 4.257, 0.0], [-2.007, 8.514, 0.0], [-2.007, 2.838, 0.0], [-2.007, 7.095, 2.007], [2.007, 7.095, 2.007], [-4.013, 5.676, 2.007], [0.0, 5.676, 2.007], [0.0, 9.932, 4.013], [0.0, 4.257, 4.013], [-2.007, 8.514, 4.013], [-2.007, 2.838, 4.013], [-2.007, 7.095, 6.02], [2.007, 7.095, 6.02], [-4.013, 5.676, 6.02], [0.0, 5.676, 6.02], [2.006, 2.852, 7.999], [-2.007, 2.852, 7.999], [-0.001, 9.951, 8.055], [-0.001, 4.276, 8.056], [-2.008, 7.111, 9.984], [2.006, 7.111, 9.983], [4.012, 5.68, 10.088], [-0.001, 5.68, 10.09], [2.005, 2.885, 11.969], [-2.009, 2.883, 11.969], [-0.002, 10.029, 12.246], [-0.003, 4.353, 12.249], [-2.01, 6.72, 13.652], [2.005, 6.718, 13.651], [-0.003, 11.292, 14.35], [-0.003, 5.62, 14.353], [-0.001, 9.076, 15.344], [-0.004, 3.401, 15.345], [-2.009, 7.625, 15.898], [2.002, 7.621, 15.899], [2.006, 4.748, 16.315], [-2.012, 4.744, 16.317], [-0.006, 6.28, 17.32], [0.0, 0.612, 17.32], [2.006, 3.379, 18.536], [-2.012, 3.366, 18.532], [-0.001, 10.492, 19.578], [-0.015, 4.809, 19.588], [-0.0, 1.942, 19.737], [-0.005, 7.612, 19.731], [-2.009, 6.238, 20.86], [2.005, 6.231, 20.86], [0.001, 3.435, 21.995], [0.007, 9.108, 21.995], [2.001, 4.836, 23.18], [-2.008, 4.849, 23.173], [2.012, 7.7, 23.176], [-1.994, 7.678, 23.173], [-0.005, 0.612, 24.349], [0.014, 6.278, 24.337], [-1.987, 3.539, 25.5], [2.013, 3.493, 25.491], [-0.002, 4.903, 26.814], [-0.02, 10.557, 26.776], [0.078, 7.752, 26.513], [-0.009, 2.089, 26.537]]}}, {"contact_face": "(10-10)", "contact_strains_percent": [-0.2, -0.5], "area_angstrom2": 68.3, "formula": "Ge77Rh33Te24", "electron_barrier_eV": 0.51, "hole_barrier_eV": 0.15, "interface_energy_J_per_m2": 0.23, "rough_electron_barriers_at_the_semiconductors_upper_and_lower_faces_from_the_field_in_its_middle_eV": [0.56, 0.45], "depth_of_the_deepest_atom_whose_bonding_differs_from_the_bulks_angstrom": 4.0, "k_mesh": [4, 4, 1], "largest_force_eV_per_angstrom": 0.062, "relaxation_settled": true, "thickest_mixed_layer_angstrom": 2.9, "contact_atoms": 57, "contact_atoms_over_3.6_angstrom_from_the_semiconductors": 35, "structure_from_the_learned_potential": {"lattice_angstrom": [[4.013, 5.676, 0.0], [-8.027, 5.676, 0.0], [2.524, 0.116, 41.466]], "species": ["Te", "Te", "Te", "Te", "Te", "Te", "Ge", "Rh", "Ge", "Ge", "Rh", "Rh", "Rh", "Rh", "Rh", "Rh", "Ge", "Ge", "Ge", "Ge", "Ge", "Ge", "Rh", "Ge", "Ge", "Ge", "Ge", "Ge", "Ge", "Ge", "Ge", "Ge", "Ge", "Ge", "Ge", "Ge", "Ge", "Ge", "Ge", "Ge", "Ge", "Ge", "Ge", "Ge", "Ge", "Ge", "Ge", "Ge", "Ge", "Ge", "Ge", "Ge", "Ge", "Ge", "Ge", "Ge", "Ge", "Ge", "Ge", "Ge", "Ge", "Ge", "Ge", "Ge", "Ge", "Ge", "Ge", "Ge", "Ge", "Ge", "Ge", "Ge", "Ge", "Ge", "Ge", "Ge", "Ge", "Ge", "Ge", "Ge", "Ge", "Ge", "Ge", "Ge", "Ge", "Rh", "Ge", "Rh", "Ge", "Ge", "Ge", "Ge", "Ge", "Rh", "Rh", "Rh", "Rh", "Rh", "Te", "Te", "Te", "Te", "Te", "Te", "Rh", "Rh", "Rh", "Rh", "Rh", "Rh", "Te", "Te", "Te", "Te", "Te", "Te", "Rh", "Rh", "Rh", "Rh", "Rh", "Rh", "Te", "Te", "Te", "Te", "Te", "Te", "Rh", "Rh", "Rh", "Rh", "Rh", "Rh"], "cartesian_positions_angstrom": [[-1.412, 5.712, -15.891], [-0.014, 1.962, -15.765], [-2.703, 9.538, -15.844], [1.878, 5.05, -14.653], [-4.753, 6.892, -14.605], [-3.415, 2.763, -14.654], [-1.737, 5.625, -13.117], [-4.042, 4.84, -13.231], [-0.053, 1.885, -12.686], [-2.444, 9.636, -12.985], [3.41, 5.047, -12.395], [-0.702, 7.785, -12.37], [0.471, 4.445, -12.407], [-3.579, 7.574, -12.194], [-2.026, 3.316, -11.716], [-6.06, 6.133, -11.565], [2.402, 3.004, -11.576], [1.376, 6.549, -11.753], [-4.278, 4.14, -10.928], [-0.82, 4.914, -10.29], [-1.949, 7.235, -10.253], [-7.926, 5.72, -10.073], [0.563, 2.614, -10.091], [-4.471, 6.618, -9.751], [-1.789, 1.715, -9.677], [-5.854, 8.294, -8.219], [-4.118, 4.427, -8.148], [-3.999, 9.935, -8.059], [-1.976, 8.521, -8.075], [-0.004, 4.203, -8.052], [-2.139, 3.055, -7.748], [-2.007, 7.095, -6.02], [-6.02, 7.095, -6.02], [2.007, 7.095, -6.02], [-4.013, 5.676, -6.02], [-8.027, 5.676, -6.02], [0.0, 5.676, -6.02], [-4.013, 4.257, -4.013], [-4.013, 9.932, -4.013], [0.0, 4.257, -4.013], [-2.007, 8.514, -4.013], [-6.02, 8.514, -4.013], [-2.007, 2.838, -4.013], [-2.007, 7.095, -2.007], [-6.02, 7.095, -2.007], [2.007, 7.095, -2.007], [-4.013, 5.676, -2.007], [-8.027, 5.676, -2.007], [0.0, 5.676, -2.007], [-4.013, 4.257, 0.0], [-4.013, 9.932, 0.0], [0.0, 4.257, 0.0], [-2.007, 8.514, 0.0], [-6.02, 8.514, 0.0], [-2.007, 2.838, 0.0], [-2.007, 7.095, 2.007], [-6.02, 7.095, 2.007], [2.007, 7.095, 2.007], [-4.013, 5.676, 2.007], [-8.027, 5.676, 2.007], [0.0, 5.676, 2.007], [-4.013, 4.257, 4.013], [-4.013, 9.932, 4.013], [0.0, 4.257, 4.013], [-2.007, 8.514, 4.013], [-6.02, 8.514, 4.013], [-2.007, 2.838, 4.013], [-2.007, 7.095, 6.02], [-6.02, 7.095, 6.02], [2.007, 7.095, 6.02], [-4.013, 5.676, 6.02], [-8.027, 5.676, 6.02], [0.0, 5.676, 6.02], [0.016, 4.243, 8.005], [-3.982, 4.263, 8.008], [2.035, 2.857, 8.006], [-3.995, 9.952, 8.08], [-1.973, 8.496, 8.058], [-1.991, 2.806, 8.058], [-5.95, 7.13, 9.996], [-4.018, 5.664, 10.044], [-1.934, 6.978, 10.037], [-7.916, 5.713, 10.096], [-0.612, 4.849, 10.301], [-2.111, 2.51, 10.566], [-0.254, 7.185, 11.721], [-4.02, 3.975, 11.864], [-0.929, 0.942, 11.978], [1.242, 5.052, 12.011], [-5.902, 8.32, 12.149], [-3.482, 10.571, 13.112], [-2.234, 6.777, 13.16], [-0.899, 3.053, 13.32], [-1.503, 9.131, 13.717], [-4.198, 8.324, 13.908], [-2.867, 4.482, 13.964], [-0.202, 5.337, 13.998], [0.921, 1.543, 14.029], [-4.94, 5.843, 15.099], [0.435, 7.729, 15.143], [1.755, 3.909, 15.223], [-2.882, 8.68, 16.31], [-1.53, 4.905, 16.382], [-0.195, 1.088, 16.401], [0.476, 3.402, 17.568], [-0.886, 7.302, 17.475], [-6.214, 5.365, 17.504], [3.132, 4.425, 17.509], [-2.212, 2.501, 17.49], [-3.554, 6.321, 17.501], [-5.529, 7.719, 18.687], [1.12, 5.837, 18.69], [-4.192, 3.954, 18.667], [-3.538, 10.568, 19.831], [-0.875, 2.989, 19.858], [-2.198, 6.789, 19.828], [-0.205, 5.357, 21.036], [-1.53, 9.156, 21.005], [1.151, 1.576, 21.022], [2.475, 6.309, 21.008], [-2.873, 4.426, 21.015], [-4.198, 8.201, 21.023], [1.816, 3.94, 22.196], [0.463, 7.731, 22.174], [-4.864, 5.846, 22.187], [-0.184, 1.11, 23.336], [-1.534, 4.896, 23.367], [-2.86, 8.687, 23.346], [-0.874, 7.27, 24.584], [-6.188, 5.376, 24.523], [0.504, 3.453, 24.556], [-2.219, 2.543, 24.558], [-3.555, 6.328, 24.554], [3.18, 4.382, 24.566]]}, "structure_relaxed_in_r2scan": {"lattice_angstrom": [[4.013, 5.676, 0.0], [-8.027, 5.676, 0.0], [2.488, 0.053, 41.427]], "species": ["Te", "Te", "Te", "Te", "Te", "Te", "Ge", "Rh", "Ge", "Ge", "Rh", "Rh", "Rh", "Rh", "Rh", "Rh", "Ge", "Ge", "Ge", "Ge", "Ge", "Ge", "Rh", "Ge", "Ge", "Ge", "Ge", "Ge", "Ge", "Ge", "Ge", "Ge", "Ge", "Ge", "Ge", "Ge", "Ge", "Ge", "Ge", "Ge", "Ge", "Ge", "Ge", "Ge", "Ge", "Ge", "Ge", "Ge", "Ge", "Ge", "Ge", "Ge", "Ge", "Ge", "Ge", "Ge", "Ge", "Ge", "Ge", "Ge", "Ge", "Ge", "Ge", "Ge", "Ge", "Ge", "Ge", "Ge", "Ge", "Ge", "Ge", "Ge", "Ge", "Ge", "Ge", "Ge", "Ge", "Ge", "Ge", "Ge", "Ge", "Ge", "Ge", "Ge", "Ge", "Rh", "Ge", "Rh", "Ge", "Ge", "Ge", "Ge", "Ge", "Rh", "Rh", "Rh", "Rh", "Rh", "Te", "Te", "Te", "Te", "Te", "Te", "Rh", "Rh", "Rh", "Rh", "Rh", "Rh", "Te", "Te", "Te", "Te", "Te", "Te", "Rh", "Rh", "Rh", "Rh", "Rh", "Rh", "Te", "Te", "Te", "Te", "Te", "Te", "Rh", "Rh", "Rh", "Rh", "Rh", "Rh"], "cartesian_positions_angstrom": [[-1.392, 5.754, -15.866], [0.005, 2.013, -15.794], [-2.711, 9.587, -15.805], [1.866, 5.106, -14.655], [-4.722, 6.862, -14.578], [-3.408, 2.854, -14.632], [-1.67, 5.662, -13.048], [-3.984, 4.879, -13.129], [-0.087, 1.899, -12.641], [-2.471, 9.648, -12.927], [3.398, 5.105, -12.382], [-0.739, 7.879, -12.394], [0.551, 4.372, -12.418], [-3.57, 7.529, -12.119], [-1.974, 3.375, -11.708], [-6.116, 6.154, -11.652], [2.456, 3.055, -11.532], [1.271, 6.554, -11.69], [-4.211, 4.112, -10.839], [-0.714, 4.975, -10.259], [-1.907, 7.234, -10.269], [-7.928, 5.724, -10.077], [0.595, 2.568, -10.118], [-4.56, 6.644, -9.785], [-1.771, 1.732, -9.706], [-5.927, 8.377, -8.158], [-4.129, 4.378, -8.13], [-3.989, 9.931, -8.067], [-1.993, 8.477, -8.076], [-0.002, 4.202, -8.028], [-2.127, 3.036, -7.765], [-2.007, 7.095, -6.02], [-6.02, 7.095, -6.02], [2.007, 7.095, -6.02], [-4.013, 5.676, -6.02], [-8.027, 5.676, -6.02], [0.0, 5.676, -6.02], [-4.013, 4.257, -4.013], [-4.013, 9.932, -4.013], [0.0, 4.257, -4.013], [-2.007, 8.514, -4.013], [-6.02, 8.514, -4.013], [-2.007, 2.838, -4.013], [-2.007, 7.095, -2.007], [-6.02, 7.095, -2.007], [2.007, 7.095, -2.007], [-4.013, 5.676, -2.007], [-8.027, 5.676, -2.007], [0.0, 5.676, -2.007], [-4.013, 4.257, 0.0], [-4.013, 9.932, 0.0], [0.0, 4.257, 0.0], [-2.007, 8.514, 0.0], [-6.02, 8.514, 0.0], [-2.007, 2.838, 0.0], [-2.007, 7.095, 2.007], [-6.02, 7.095, 2.007], [2.007, 7.095, 2.007], [-4.013, 5.676, 2.007], [-8.027, 5.676, 2.007], [0.0, 5.676, 2.007], [-4.013, 4.257, 4.013], [-4.013, 9.932, 4.013], [0.0, 4.257, 4.013], [-2.007, 8.514, 4.013], [-6.02, 8.514, 4.013], [-2.007, 2.838, 4.013], [-2.007, 7.095, 6.02], [-6.02, 7.095, 6.02], [2.007, 7.095, 6.02], [-4.013, 5.676, 6.02], [-8.027, 5.676, 6.02], [0.0, 5.676, 6.02], [0.014, 4.218, 7.967], [-3.973, 4.26, 7.994], [2.033, 2.857, 7.985], [-3.992, 9.939, 8.044], [-1.96, 8.492, 8.061], [-1.988, 2.802, 8.076], [-5.985, 7.152, 9.994], [-4.051, 5.672, 10.021], [-1.932, 6.951, 10.015], [-7.98, 5.759, 10.016], [-0.52, 4.912, 10.258], [-2.033, 2.601, 10.609], [-0.27, 7.169, 11.739], [-3.962, 3.975, 11.817], [-0.841, 0.925, 11.974], [1.284, 5.095, 12.056], [-5.867, 8.329, 12.188], [-3.427, 10.543, 13.097], [-2.238, 6.828, 13.152], [-0.903, 3.043, 13.296], [-1.426, 9.164, 13.662], [-4.136, 8.306, 13.936], [-2.802, 4.527, 13.918], [-0.179, 5.358, 14.047], [0.91, 1.567, 14.047], [-4.963, 5.782, 15.115], [0.465, 7.746, 15.165], [1.75, 3.911, 15.253], [-2.945, 8.658, 16.362], [-1.526, 4.917, 16.389], [-0.203, 1.088, 16.41], [0.475, 3.405, 17.586], [-0.906, 7.318, 17.498], [-6.245, 5.362, 17.53], [3.125, 4.411, 17.555], [-2.213, 2.479, 17.501], [-3.573, 6.299, 17.513], [-5.545, 7.706, 18.693], [1.092, 5.846, 18.696], [-4.214, 3.942, 18.679], [-3.569, 10.564, 19.85], [-0.89, 2.99, 19.866], [-2.217, 6.785, 19.838], [-0.222, 5.354, 21.047], [-1.563, 9.18, 20.994], [1.153, 1.55, 21.012], [2.457, 6.32, 21.009], [-2.889, 4.404, 21.027], [-4.228, 8.202, 21.014], [1.788, 3.935, 22.174], [0.43, 7.728, 22.195], [-4.867, 5.838, 22.182], [-0.212, 1.099, 23.317], [-1.554, 4.882, 23.348], [-2.885, 8.683, 23.336], [-0.896, 7.259, 24.58], [-6.205, 5.376, 24.452], [0.461, 3.426, 24.525], [-2.246, 2.546, 24.545], [-3.556, 6.318, 24.55], [3.126, 4.393, 24.499]]}}], "notes_on_the_results": {"notes": ["at hole barriers under 0.02 eV the Fermi level is inside r²SCAN's own valence band, whose holes may hold the barrier up", "in all of its cells the two crystals have mixed, so the interface isn't abrupt: the barrier there is that of the mixed layer found, and not of the contact's own crystal and face, and the interface energy includes the heat of that reaction, as far as this thin cell and short search let it go", "the search could add or remove atoms at the chemical potentials given, as if from a reservoir, and the interface energy includes what that gained; had the two crystals been their only source, with pure elements left over, the same cells would give 0.56 J/m², or less if those elements reacted in turn"]}, "run_times": ["structure search with the learned potential PET-MAD, 2 runs (96 to 134 atoms): 635 to 844 s each on 16 vCPUs (AMD EPYC).", "r²SCAN relaxation in our DFT code, 2 runs (96 to 134 atoms): 144 to 335 s each on 16 vCPUs (AMD EPYC).", "r²SCAN single point in our DFT code (96 atoms): 466 s on 16 vCPUs (AMD EPYC).", "r²SCAN single point in our DFT code (134 atoms): 124 s on 60 vCPUs (AMD EPYC)."]}